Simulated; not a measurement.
{"title": "Electromigration: the electrons' wind on dissolved In as it jumps into a vacancy of Nb", "method": "Plane-wave PAW DFT, at 570 eV with a Fermi–Dirac smearing of 0.1 eV and no spin–orbit coupling, in a cell of 64 sites at the cold lattice. r²SCAN relaxed this named jump's ends, from shaken starts, and its path, by a nudged elastic band of five images, and searched its start and top for lower electronic states. Other routes through the crystal weren't searched here. On a spline through that band, and with no further relaxation, 11 images (half of them by symmetry) gave self-consistent Hamiltonians on 5×5×5 k-points, which the program projected on s, p and d orbitals on 2×2×2. The highest energy is that of a parabola through the top three. The wind is from our own script, and not from that program. It sets each Hamiltonian into the infinite crystal, solves for the scattered waves at the Fermi level (broadened by 0.06 eV) to all orders, fills them as a current would with one relaxation time for all, and sums their work on the atom and its yielding neighbours. Between images it interpolates the Hamiltonians by a cubic, and takes more points of that wherever the force peaks. PBEsol, RPBE and LAK take the same path, scaled to each one's own volume of the crystal, and start from the same spin state. This is a jump in the bulk, whereas atoms in a thin line mostly move along its boundaries and faces. LAK's energies aren't given.", "our tests": "From cells of 64 sites to ones of 108 or 125, r²SCAN's K changed by 1 to 11% for the own atoms of Al, Cu and Mo, by 9 µΩ·cm (over half of a value near zero) for Rh's, and by 40% for Ni in NiAl. From about 100 sites to twice as many, it changed by 7% for that jump and by 4% for one of Al in CuAl2. Twice as many images changed it by 2% or less for Mn in Cu and Nb in Al3Nb, by 3 and 12 µΩ·cm (17% and nearly all, of values near zero) for Ir in IrAl and Rh in RhSi, and by 6 to 48% for Co in Cu, Rh, Ir, W and Co2Si, whose electronic state seems to switch on the way. A band of 11 images changed it by at most 5% in five crooked jumps, and twice the broadening raised Mo's by 11%. On unrelaxed jumps in PBEsol, a rough second route through the program's own linear response gave the force at the top within about 15% in Cu and Al and 35% in Mo. The single relaxation time is untested, and matters most where electrons and holes nearly cancel.", "lab check": "This method missed its lab check. Against 14 firmly measured effective charges times resistivities, nearly all in noble or simple metals, the main method had the wrong sign in 1 (sodium, whose cold cell distorted), and erred by a factor of 1.7 on average, with a wrong sign counted as tenfold. Against 14 less certain ones it had the wrong sign in 4, and the factor was 3.3. In transition metals its sign was wrong in 3 of 4. Most measurements include the direct force, and laboratories differ severalfold. We found none for Ru, Mo, Rh, Ir, W or a compound.", "host": {"formula": "Nb", "structure": "bcc", "space group": "Im-3m (229)", "a, b and c in r²SCAN, Å": [3.304, 3.304, 3.304]}, "jump": {"sites": "from the Nb site to another", "length, Å": 2.86, "in units of a, b and c": [0.5, 0.5, 0.5]}, "result": {"about": "K is the current's work over the whole jump, divided by the jump's length, the charge e and the current density. It's negative where the atom is pushed along the electrons' flow, towards the anode, and K over the metal's resistivity is the wind's part of this jump's effective charge Z*. The field's direct force isn't in it. An element's measured Z* combines all the jumps that carry it through the crystal, and a solute's also has the flow of vacancies around it.", "the wind's coefficient K, in µΩ·cm, for a current along the jump": {"r²SCAN": 69, "PBEsol": 69, "RPBE": 73, "LAK": 75}, "K with the Fermi level 0.05 eV lower and higher, in r²SCAN": [68, 71], "direction": "As calculated, with the current along the jump, the wind pushes it against the electrons' flow in each method, and their range is 8% of their mean. K's real sign may be the opposite, since this method often had the wrong sign against the few, uncertain measurements in transition metals.", "the size of its mean force at 10 MA/cm², in r²SCAN, eV/µm": 0.069, "the highest energy over the start, with no current, eV": {"r²SCAN": 0.85, "PBEsol": 0.75, "RPBE": 0.68}, "rates": {"about": "The common logarithm of (kT/h) exp(−E/kT), per second, for this jump once the vacancy is there, with the highest energy as E. The prefactor is assumed, so it may be a power of ten or two off. In our tests, larger cells changed such barriers by up to 7%, or by up to about 2.5 powers of ten at 105 °C.", "105 °C": {"r²SCAN": 1.6, "PBEsol": 2.9, "RPBE": 3.8}, "400 °C": {"r²SCAN": 6.8, "PBEsol": 7.5, "RPBE": 8.1}}}, "along the path, in r²SCAN": {"the atom's progress along the jump at each image, Å": [0.08, 0.3, 0.55, 0.84, 1.14, 1.43, 1.73, 2.02, 2.31, 2.56, 2.78], "energy at each image, eV": [0.0, 0.1, 0.32, 0.58, 0.78, 0.85, 0.78, 0.58, 0.32, 0.1, 0.0], "K in each stretch between images, µΩ·cm": [73, 91, 92, 67, 47, 47, 67, 92, 91, 73], "its nearest atoms in r²SCAN, Å": {"at the start": ["2 Nb at 2.94", "4 Nb at 2.95", "1 Nb at 3.04", "2 Nb at 3.17", "1 Nb at 3.18", "2 Nb at 3.33", "1 Nb at 3.34"], "at the top": ["6 Nb at 2.87"]}, "the whole defect's resistivity, µΩ·cm per at.%": {"by our script, with Ziman's formula, along the jump": {"at the start": 8.63, "at the middle image": 8.63}, "at the start, as a mean over directions": {"by that formula": 8.98, "by the program's own solver, in r²SCAN": 8.97}}}, "series": ["The electrons' wind on dissolved In in conductors for wiring", "The electrons' wind on atoms that jump 2.86 Å into a vacancy of Nb"], "structures, in r²SCAN": {"crystal": {"primitive vectors, Å": [[-1.6522, 1.6522, 1.6522], [1.6522, -1.6522, 1.6522], [1.6522, 1.6522, -1.6522]], "atoms, Å": ["Nb 0 0 0"], "supercell, in primitive vectors": [[4, 0, 0], [0, 4, 0], [0, 0, 4]]}, "the jump's two sites, Å": [[0.0, 0.0, 0.0], [1.6522, 1.6522, 1.6522]], "the atom and its nearest at the start, from its first site": ["In 0.048 0.049 0.049", "Nb 1.696 1.695 -1.753", "Nb 1.697 -1.746 1.7", "Nb -1.751 1.697 1.699", "Nb -1.684 -1.681 1.694", "Nb -1.685 1.689 -1.688", "Nb 1.691 -1.682 -1.686", "Nb -1.705 -1.703 -1.704", "Nb 3.221 0.076 0.08", "Nb 0.075 3.222 0.076", "Nb 0.071 0.072 3.227", "Nb -3.283 -0.009 -0.01", "Nb -0.007 -3.282 -0.008", "Nb -0.01 -0.01 -3.288", "Nb 0.027 3.265 3.266", "Nb 3.266 3.265 0.026", "Nb 3.268 0.025 3.267"], "the atom and its nearest at the top, from its first site": ["In 0.826 0.826 0.826", "Nb 1.672 -1.78 1.672", "Nb -0.02 3.432 -0.02", "Nb 3.435 -0.018 -0.017", "Nb -1.783 1.67 1.669", "Nb 1.673 1.669 -1.785", "Nb -0.021 -0.017 3.437", "Nb 0.024 3.222 3.223", "Nb 1.628 -1.57 -1.571", "Nb -1.572 1.626 -1.572", "Nb 3.224 0.026 3.224", "Nb 3.226 3.224 0.026", "Nb -1.573 -1.572 1.626", "Nb 3.241 3.239 3.233", "Nb -1.589 -1.587 -1.581", "Nb 1.623 4.976 1.624", "Nb 0.029 -3.324 0.028", "Nb 1.628 1.626 4.977", "Nb -3.326 0.028 0.027", "Nb 4.978 1.624 1.625", "Nb 0.024 0.026 -3.325"]}, "run_times": ["r²SCAN relaxation of the perfect crystal (1 atoms): 4 s on 8 vCPUs (AMD EPYC).", "r²SCAN relaxations and nudged elastic band in the DFT code (63 atoms): 4,709 s on 16 vCPUs (Intel Xeon 6975P-C).", "r²SCAN single points along a jump, with their models in local orbitals, in the DFT code (63 atoms): 1,459 s on 16 vCPUs (AMD EPYC 9755).", "PBEsol stresses of the perfect crystal, for its volume, in the DFT code (1 atoms): 7 s on 8 vCPUs (AMD EPYC).", "PBEsol single points along a jump, with their models in local orbitals, in the DFT code (63 atoms): 1,242 s on 16 vCPUs (Intel Xeon Platinum 8488C).", "RPBE stresses of the perfect crystal, for its volume, in the DFT code (1 atoms): 7 s on 8 vCPUs (AMD EPYC).", "RPBE single points along a jump, with their models in local orbitals, in the DFT code (63 atoms): 908 s on 16 vCPUs (Intel Xeon 6975P-C).", "LAK stresses of the perfect crystal, for its volume, in the DFT code (1 atoms): 10 s on 8 vCPUs (AMD EPYC).", "LAK single points along a jump, with their models in local orbitals, in the DFT code (63 atoms): 2,042 s on 16 vCPUs (Intel Xeon).", "r²SCAN residual resistivity in the DFT code (63 atoms): 278 s on 16 vCPUs (Intel Xeon)."]}